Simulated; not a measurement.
{"formula": "RbKPuF6", "space_group": "P-31c", "property": "relaxed structure and formation energy", "method": {"name": "r²SCAN+U (U = 1 eV on Pu)", "program": "dft", "known_error": "On 18 oxides and halides of Np and Pu in our tests, each left out of the fit of its elements' energies, it missed measured formation enthalpies by 0.04 eV per atom on average, but, partly against estimated enthalpies, it put some halides 0.05 to 0.27 too low."}, "notes": ["A learned potential took the relaxation's first steps, and DFT finished it. No distortion of lower symmetry was looked for, except any that an order of spins or orbitals brings, so the crystal may be unstable against one.", "The values with spin–orbit coupling rest on a further run, with no atom moved and the spins started along c. All the others leave it out.", "The hull is built from a list of measured and predicted phases of these elements, in the same method. Most of those were relaxed by a learned potential and then loosely by DFT, which in a few left the potential's cell as it was.", "The energies of the metals with a U, and of O₂, F₂ and Cl₂, each have a shift that is fitted to measured formation enthalpies.", "The density takes Pu's mass number as 244.", "The formation energy is relative to bcc Rb, bcc K, Pu's fitted energy and F₂'s fitted energy.", "Our list of phases has no other structure of this formula, so none was compared.", "The moments on plutonium are the spins alone, without the orbital moment, which opposes the spin and is usually as large or larger. The real moments on plutonium, and their order, may be quite different, or they may vanish.", "Plutonium has no stable isotope, so this crystal is radioactive.", "The formation energy isn't corrected for spin–orbit coupling.", "In our tests on NpO₂ and PuO₂, the gap in r²SCAN+U was 0.9 to 1.4 eV too narrow (against the measured gaps in McCleskey et al., J. Appl. Phys. 113, 013515, 2013).", "With spin–orbit coupling a gap in r²SCAN+U is usually too narrow, so it needn't be nearer the real one than the gap without.", "r²SCAN+U can choose the wrong magnetic order, or give one to a crystal that really has none."], "caution": "Some of these results are doubtful; see the notes after them.", "values": {"formation_energy_eV_per_atom": -3.502, "energy_above_hull_meV_per_atom": 88, "band_gap_eV": 2.26, "gap_is_direct": true, "least_direct_gap_eV": 2.26, "density_g_per_cm3": 4.09, "volume_Å3_per_atom": 21.77, "magnetic_order": "ferromagnetic", "kind_of_order_is_decided_in_this_method": false, "net_moment_μB_per_formula_unit": 4.0, "band_gap_with_spin_orbit_eV": 2.06, "dimensions_of_bonding": 3, "is_polar": false, "nearest_neighbours_Å": {"Pu–F": 2.16, "K–F": 2.66, "Rb–F": 2.83}, "neighbours": {"Rb": "6 F at 2.83 Å [RbF₆ octahedron, angles 83 to 97°]", "K": "6 F at 2.66 Å", "Pu": "6 F at 2.16 Å [PuF₆ octahedron, angles 84 to 95°]", "F": "1 Pu at 2.16 Å, 1 K at 2.66 Å and 1 Rb at 2.83 Å"}, "shortest_distances_of_other_pairs_Å": {"K–Pu": 3.84}, "lowest_mixture_of_other_formulas": [{"formula": "Rb2PuF6", "space_group": "P-62m", "share_of_atoms": 0.5, "formation_energy_eV_per_atom": -3.578, "structure_is_by_analogy": true}, {"formula": "K2PuF6", "space_group": "Immm", "share_of_atoms": 0.5, "formation_energy_eV_per_atom": -3.601, "structure_is_by_analogy": true}], "energy_above_that_mixture_meV_per_atom": 88}, "structure": {"cell": {"a": 6.646, "c": 10.245}, "sites": [["Rb", "2b", 0, 0, 0], ["K", "2c", "1/3", "2/3", 0.25], ["Pu", "2d", "2/3", "1/3", 0.25], ["F", "12i", 0.054, 0.3928, 0.6385]], "relaxed_in": "r²SCAN+U (U = 1 eV on Pu)", "before_relaxation": {"source": "a calculated one from the Alexandria database", "space_group": "P-31c", "cell": {"a": 6.704, "c": 10.244}, "sites": [["Rb", "2b", 0, 0, 0], ["K", "2c", "1/3", "2/3", 0.25], ["Pu", "2d", "2/3", "1/3", 0.25], ["F", "12i", 0.0589, 0.3968, 0.6368]]}}, "notes_on_the_results": {"notes": ["The lowest orders that were compared lie within 1 meV per magnetic atom of each other, so in this method the crystal would order only below about 10 K, if at all, unless other pairs of spins couple more strongly.", "The magnetic order is undecided, since the lowest states are too close to rank with confidence.", "An order of the f orbitals strains the crystal by up to 1.2% and shifts atoms by up to 0.04 Å, which is averaged out in the structure that is given.", "Occupations of the f shells' natural orbitals, out of 1 for each spin, with U = 1 eV on Pu: Pu, majority 0.99 × 4, 0.14, 0.12, 0.08 and minority 0.11, 0.10, 0.09, 0.04 × 3, 0.00. These 5f orbitals are found without spin–orbit coupling, which would mix them, so the real states are combinations of them.", "The electrons with a U may settle in several states, and this is the lowest that a search found in this cell. The orbitals with a U have less symmetry than the starting structure, and the atoms were free to follow. An order of f orbitals can distort a crystal far more here than it really does.", "The band gap is direct, at Γ. Both edges of the gap belong to the majority spin. The conduction bands are as low at M, to within 0.01 eV."]}, "run_times": {"relaxation_and_ground_state": ["The learned potential PET-OMat, first guess at the structure, which DFT may not use (18 atoms): 7 s on 4 vCPUs (AMD EPYC).", "r²SCAN+U single point, 11 runs (18 atoms, spin-polarised): from 29 s (18 k-points, light settings) to 82 s (24 k-points) on 4 vCPUs (Intel Xeon), summing to 8.9 min.", "r²SCAN+U single point, 8 runs (36 atoms, 12 k-points, spin-polarised, light settings): 18 to 48 s each on 16 vCPUs, summing to 4.1 min.", "r²SCAN+U search for the lowest filling of the orbitals, 3 runs (18 atoms, 12 k-points, spin-polarised, light settings): 34 s to 4.4 min each on 4 vCPUs (Intel Xeon), summing to 7.0 min.", "r²SCAN+U relaxation, 5 runs (18 atoms, spin-polarised): from 2.0 min (24 k-points, 11 steps) to 2.5 min (108 k-points, 2 steps) on 16 vCPUs (Intel Xeon), summing to 11 min.", "r²SCAN+U single point with band energies, 3 runs (18 atoms, spin-polarised): from 38 s (18 k-points, bands at 18 k-points) to 56 s (108 k-points, bands at 46 k-points) on 16 vCPUs (Intel Xeon), summing to 2.3 min.", "r²SCAN+U+SOC single point with band energies, 2 runs (18 atoms, 18 k-points): 3.9 min (bands at 18 k-points) and 14 min (with a search for the band edges over many further k-points) on 16 vCPUs (Intel Xeon).", "Together these used 11 vCPU-hours."]}}